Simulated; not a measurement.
{"formula": "SrMg5Bi4", "space_group": "P-3m1", "property": "lattice thermal conductivity", "of": {"temperature_K": 300}, "method": {"name": "the phonons' Boltzmann equation with three-phonon, four-phonon and isotope scattering, and wave-like tunnelling between branches, on forces from r²SCAN+rVV10", "program": "The DFT code, phono3py 4.13 and FourPhonon 1.3, with our own scripts for the force constants", "known_error": "In our test of r²SCAN near 300 K on 7 crystals with such strongly damped phonons, it was typically a factor of 1.4 from the measured value, and mostly too low."}, "notes": ["Sr and Mg are ordered here on sites with like surroundings, over which a real sample may mix them at random. The conductivity is the ordered model's. Scattering by disorder is left out, so the disordered alloy's may be several times lower, above all where it mixes unlike masses.", "The conductivity is a mean over directions, for the perfect lattice as it is at 0 K, whether or not that survives to this temperature.", "The force constants were fitted to the forces in 96 randomly displaced supercells, with Born charges found by perturbation theory with r²SCAN.", "The strongest bonds set the cubic forces' share, which says little of a loosely held atom.", "The carriers' medians are weighted by the heat that each mode carries, and that of the free path needn't be the product of the other two. These medians follow whichever modes still carry the heat, so more scattering can raise them.", "Branches are counted from the lowest at each wavevector.", "The phonons' mesh has 845 wavevectors, and a listed mode's share of the heat is that of all its equivalent wavevectors together. The modes nearest Γ also stand for the longer waves that the mesh misses, so their shares, and those of the lowest frequencies, depend on the mesh. The four-phonon rates are sampled at random, so the lifetime and share of a mode that is scattered mostly that way can be far off.", "Tunnelling between branches is in the conductivity, and is left out of the shares of the heat and of the medians.", "An element's sites are numbered in the order in which the structure lists them.", "Wavevectors q are in the reciprocal axes of the conventional cell.", "The vibrations are calculated without spin–orbit coupling, which can shift them with such heavy atoms.", "The remaining notes are on the crystal's structure and ground state.", "Without spin–orbit coupling, the gap in r²SCAN+rVV10 of a compound of Pb, Bi or Po can be far wider than the real one, as it is in PbTe and Bi₂Te₃.", "With spin–orbit coupling a gap in r²SCAN+rVV10 is usually too narrow, so it needn't be nearer the real one than the gap without."], "caution": "Some of these results are doubtful; see the notes after them.", "values": {"conductivity_W_per_m_K": 1.3, "conductivity_by_axis_W_per_m_K": {"a": 1.3, "b": 1.3, "c": 1.3}, "isotopically_pure_conductivity_W_per_m_K": 1.3, "conductivity_in_100_nm_grains_W_per_m_K": 0.99, "conductivity_by_axis_within_one_100_nm_grain_W_per_m_K": {"a": 1.1, "b": 1.1, "c": 0.85}, "frequency_below_which_heat_is_carried_in_100_nm_grains_cm-1": {"50%": 44, "90%": 102}, "percent_of_heat_by_the_lowest_three_branches_in_100_nm_grains": 43, "lattice_thermal_diffusivity_mm2_per_s": 0.96, "isochoric_heat_capacity_MJ_per_m3_K": 1.34, "heat_carriers": {"median_free_path_nm": 11, "median_speed_km_per_s": 1.5, "median_lifetime_ps": 8.4, "percent_of_heat_capacity_that_carries_half_the_heat": 2.0}, "frequency_below_which_heat_is_carried_cm-1": {"50%": 38, "90%": 79}, "percent_of_heat_by_frequency_cm-1": {"0 to 20": 22, "20 to 40": 30, "40 to 60": 27, "60 to 80": 11, "80 to 100": 2, "100 to 120": 1, "120 to 140": 0, "140 to 160": 0, "160 to 180": 0, "180 to 200": 2, "over 200": 4}, "percent_of_heat_by_branch": {"1": 15, "2": 20, "3": 18, "4": 8, "5": 9, "6": 5, "7 to 30": 25}, "modes_that_carry_the_most_heat": [{"branch": 2, "at": "q = (1/13, 0, 1/5)", "equivalent_wavevectors": 6, "frequency_cm-1": 15, "speed_km_per_s": 1.8, "lifetime_ps": 160, "percent_of_heat": 7.2}, {"branch": 3, "at": "q = (0, 0, 1/5)", "equivalent_wavevectors": 2, "frequency_cm-1": 15, "speed_km_per_s": 3.4, "lifetime_ps": 140, "percent_of_heat": 5.9}, {"branch": 1, "at": "q = (1/13, 0, 1/5)", "equivalent_wavevectors": 6, "frequency_cm-1": 14, "speed_km_per_s": 1.7, "lifetime_ps": 140, "percent_of_heat": 5.4}, {"branch": 3, "at": "q = (1/13, 0, 0)", "equivalent_wavevectors": 6, "frequency_cm-1": 21, "speed_km_per_s": 3.3, "lifetime_ps": 16, "percent_of_heat": 3.0}, {"branch": 2, "at": "q = (0, 1/13, 2/5)", "equivalent_wavevectors": 6, "frequency_cm-1": 21, "speed_km_per_s": 1.8, "lifetime_ps": 74, "percent_of_heat": 2.5}, {"branch": 3, "at": "q = (0, 1/13, 1/5)", "equivalent_wavevectors": 6, "frequency_cm-1": 25, "speed_km_per_s": 3.2, "lifetime_ps": 15, "percent_of_heat": 2.1}, {"branch": 5, "at": "q = (0, 0, 2/5)", "equivalent_wavevectors": 2, "frequency_cm-1": 29, "speed_km_per_s": 3.2, "lifetime_ps": 37, "percent_of_heat": 1.3}, {"branch": 5, "at": "q = (0, 2/13, 1/5)", "equivalent_wavevectors": 6, "frequency_cm-1": 43, "speed_km_per_s": 2.8, "lifetime_ps": 16, "percent_of_heat": 1.3}], "heat_capacity_weighted_anharmonic_linewidth_percent_of_frequency": 5.0, "cubic_forces_at_classical_thermal_displacements_percent_of_harmonic": 24, "four_phonon_percent_of_heat_carrying_phonons_scattering": 16, "tunnelling_percent_of_conductivity": 10}, "structure": {"cell": {"a": 4.723, "c": 15.323}, "sites": [["Sr", "1a", 0, 0, 0], ["Mg", "1b", 0, 0, 0.5], ["Mg", "2d", "1/3", "2/3", 0.1981], ["Mg", "2d", "1/3", "2/3", 0.6747], ["Bi", "2d", "1/3", "2/3", 0.3935], ["Bi", "2d", "1/3", "2/3", 0.8673]], "relaxed_in": "r²SCAN+rVV10", "starting_structure": "a calculated one, made by putting other elements into a structure from the Materials Project or the Crystallography Open Database and relaxing it with the learned potential PET-OMat"}, "ground_state": {"method": "r²SCAN+rVV10", "program": "dft", "energy_above_hull_meV_per_atom": 4, "magnetic_order": "none"}, "notes_on_the_results": {"notes": ["The conductivity would be 19% higher without four-phonon scattering, and unchanged in the relaxation-time approximation.", "Our own correction for the longest sound waves, which phono3py's mesh samples poorly, gives 9% of the conductivity.", "The grains' walls are taken to scatter every phonon. The conductivity in grains includes 0.13 W/(m K) of tunnelling, which was calculated again with the walls' scattering added to the modes' widths. The values by axis within one grain include tunnelling.", "Tunnelling isn't calculated again for the mean values without four-phonon scattering and with one isotope of each element, but is held at 0.13 W/(m K).", "By the fitted force constants, the lowest optical mode at Γ is 35 cm⁻¹, moving the atoms mostly perpendicular to c, with 91% of its kinetic energy on Bi (65% on Bi1 and 26% on Bi2); and the lowest mode of the waves that double the cell, at A, is 16 cm⁻¹, moving the atoms mostly perpendicular to c, with 80% of its kinetic energy on Bi (56% on Bi2 and 24% on Bi1) and 12% on Sr. Under 40 cm⁻¹ the fit can be off by tens of cm⁻¹, and can hide a weak instability. A mode can be low because its atoms are heavy, so these shares needn't show which atom is held most loosely.", "At 300 K its phonons are strongly damped. Heat then also shifts their frequencies, which is left out, and can change the value by a third or more.", "A separate calculation of its harmonic spectrum, by frozen waves, found no imaginary mode at its own wavevectors."]}, "run_times": {"this_property": ["Drawing of randomly displaced supercells: 1 s on 4 vCPUs (AMD EPYC).", "r²SCAN+rVV10 single point, 98 runs: from 7 s (40 atoms, 4 k-points) to 38 s (50 atoms, 20 k-points) on 16 vCPUs (AMD EPYC), summing to 19 min.", "r²SCAN+rVV10 single point, 2 runs (30 atoms, 4 k-points): 14 to 15 s each on 4 vCPUs (AMD EPYC).", "r²SCAN DFPT permittivity and Born charges with their ground state (10 atoms, 144 k-points, 864-point k-mesh for the density and further k-points of its own for the field's response): 2.0 min on 16 vCPUs (AMD EPYC).", "phono3py and FourPhonon, phonon Boltzmann transport with three-phonon scattering and randomly sampled four-phonon processes, after a fit of force constants to given forces (10 atoms, 845 three-phonon q-points): 3.3 min on 16 vCPUs (AMD EPYC).", "Together these used 6.5 vCPU-hours."]}}